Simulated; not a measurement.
{"material": "amorphous B₈₀C₂₀ at 1.972 g/cm³", "nominal_atomic_percent": {"B": 80.0, "C": 20.0}, "how_its_cells_were_made": "Learned potentials (NEPs) cooled 6 melts of about 100 atoms (starting temperature 2800 to 3000 K) at 6.2 to 26 K/ps, at the stated density. Of several coolings of each, the amorphous one of lowest energy was annealed by the learned potential PET-MAD. The amorphous ones were 6 from NEP89. VASP, in r²SCAN+rVV10 without spin, then relaxed each glass's atoms at 0 K. Springs hindered gas molecules from forming while it was hot, and where there is Si they also hinder any O from bonding to C or H. The density is an input. So fast a quench leaves far more dangling bonds than a real film has, and the composition may really crystallise or unmix.", "cells": 6, "density": {"method": "It's an input.", "g_per_cm3": 1.97}, "pressure": {"method": "The static pressure at that density, in r²SCAN+rVV10 by our DFT code.", "known_error": "It was within 1.5 GPa of VASP's in 19 films. It depends on the quench, and isn't a prediction of a deposited film's stress.", "gpa": -7.0}, "thermal_conductivity": {"method": "Calculated by the harmonic theory of Allen and Feldman, in r²SCAN+rVV10 without spin, by our plane-wave PAW DFT code. That relaxed each cell's atoms again at its volume, to 0.003 eV/Å, and found its force constants by perturbation theory, at 500 eV and the k-point (¼, ¼, ¼). They were interpolated to 4×4×4 wavevectors, with the long-ranged forces of the Born charges. Those forces are left out in cells 1, 2, 3, 5 and 6, where the filled and empty levels at that k-point, which may be a defect's, lie within 0.5 eV, and the levels there are smeared by 0.05 eV. A mode's diffusivity sums its couplings to the others by the heat flux, and we gave that sum's delta function a Gaussian's standard deviation of 2 to 2.1 meV, which is four spacings of the lower half of the modes. The modes have Bose–Einstein statistics, and the structure is frozen at every temperature. Anharmonicity, the long free paths of sound waves, any electrons' heat and a film's interfaces are left out.", "known_error": "It failed its check, and can read far too low. For 17 films of silicon nitride, silicon and carbon at room temperature, it gave a median 0.7 of the measured value, and 0.4 to 1.0 for eight in ten. It told them apart no better than one constant does. Hydrogenated silicon came out at a third of the measured value, and a bulk diamond-like carbon at under a tenth. Three carbon films read 0.8 to 1.5 at room temperature, and 0.4 to 0.9 at 100 K.", "numerical_tests": "In tests on ten networks' cells, more k-points moved the value at 300 K by 1% or less, and the Born charges' forces by up to 3%. Twice the atoms raised silicon's by 11%. VASP's force constants, with our own sum, agreed within about 1% in one cell.", "cautions": ["Some of these results are doubtful; see the notes after them."], "at_300_k_w_per_m_k": 1.36, "its_standard_error_over_the_cells": 0.02, "by_cell_at_300_k_w_per_m_k": {"1": 1.34, "2": 1.39, "3": 1.42, "4": 1.33, "5": 1.31, "6": 1.34}, "thermal_diffusivity_at_300_k_mm2_per_s": 0.607, "by_temperature_w_per_m_k": {"100 K": 0.41, "150 K": 0.712, "200 K": 0.978, "250 K": 1.19, "300 K": 1.36, "400 K": 1.58, "500 K": 1.71, "600 K": 1.79}, "notes_on_the_results": {"cautions": ["In cell 3, halving or doubling the Gaussian changes the value at 300 K by 11%.", "In every cell, halving or doubling the Gaussian changes the value at 100 K by 19 to 30%."]}}, "minimum_thermal_conductivity": {"method": "Cahill and Pohl's formula, for comparison, with the speeds of sound from Voigt's averages of VASP's r²SCAN+rVV10 elastic constants. For those a learned potential proposed how the ions follow a strain.", "known_error": "For 17 films, the value at 300 K was a median 0.75 of the measured one, and 0.55 to 1.5 for eight in ten. It told them apart no better than one constant does.", "longitudinal_and_transverse_speeds_km_per_s": [11.5, 7.16], "at_300_k_w_per_m_k": 1.8, "at_high_temperature_w_per_m_k": 3.2}, "thermodynamics": {"method": "Our harmonic sums over the same r²SCAN+rVV10 modes of our DFT code, at constant volume.", "known_error": "They weren't checked against measurements. They leave out anharmonicity, expansion, the glass transition and the configurational entropy.", "heat_capacity_j_per_g_k": {"100 K": 0.19, "150 K": 0.425, "200 K": 0.683, "250 K": 0.924, "300 K": 1.13, "400 K": 1.45, "500 K": 1.67, "600 K": 1.81}, "vibrational_entropy_at_300_k_j_per_k_and_mole_of_atoms": 7.97, "zero_point_energy_mev_per_atom": 121.0}, "vibrations": {"method": "Our sums over the same harmonic r²SCAN+rVV10 modes and Allen–Feldman diffusivities of our DFT code, with the cells pooled. A participation ratio is 1 where all atoms share a mode's energy equally.", "known_error": "They weren't checked against measurements. In four cells of various glasses, VASP's wavenumbers agreed within about 5 cm⁻¹ (root mean square). So small a cell describes the lowest band poorly, and overstates a localised mode's participation ratio.", "columns": ["per cent of the modes", "their mean diffusivity in mm²/s", "per cent of the conductivity at 300 K", "their mean participation ratio at Γ", "per cent of the infrared intensity at Γ, by the Born charges of cell 4"], "by_wavenumber_per_cm": {"0 to 100": [0.5, 3.912, 6.6, 0.11, 0.0], "100 to 200": [3.6, 1.351, 15.1, 0.3, 0.8], "200 to 300": [7.1, 0.862, 17.8, 0.43, 4.1], "300 to 400": [10.1, 0.69, 18.2, 0.45, 5.0], "400 to 500": [12.1, 0.568, 15.5, 0.47, 8.0], "500 to 600": [13.5, 0.463, 11.8, 0.49, 7.0], "600 to 700": [12.7, 0.385, 7.6, 0.48, 8.7], "700 to 800": [10.5, 0.331, 4.3, 0.42, 7.6], "800 to 900": [8.9, 0.227, 2.0, 0.33, 8.4], "900 to 1000": [7.1, 0.15, 0.8, 0.23, 6.6], "1000 to 1100": [6.2, 0.083, 0.3, 0.16, 11.4], "1100 to 1200": [4.0, 0.069, 0.1, 0.1, 11.6], "1200 to 1300": [2.1, 0.04, 0.0, 0.06, 8.7], "1300 to 1400": [1.1, 0.009, 0.0, 0.04, 4.8], "1400 to 1500": [0.5, 0.003, 0.0, 0.03, 6.8], "1500 to 1600": [0.1, 0.0, 0.0, 0.03, 0.5], "1600 to 1700": [0.1, 0.0, 0.0, 0.02, 0.0]}}, "run_times": ["r²SCAN+rVV10 relaxation, perturbation theory and Allen–Feldman sums in our DFT code, 5 runs (100 atoms): 291 to 329 s each on 16 vCPUs (AMD EPYC).", "r²SCAN+rVV10 relaxation, perturbation theory with a field and Allen–Feldman sums in our DFT code (100 atoms): 420 s on 16 vCPUs (AMD EPYC)."]}